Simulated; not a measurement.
{"property": "adsorption energy", "adsorbate": "Co(CO)3(NO)", "adsorbate_name": "tricarbonyl(nitrosyl)cobalt", "adsorbate_formula": "C3CoNO4", "surface": "bare C54-TiSi₂(001)", "series": ["Adsorption of compounds of Co on bare C54-TiSi₂(001), changing the ligands", "Adsorption of Co(CO)3(NO) on bare silicides and aluminides, changing the compound"], "definition": "The energy of the slab with one adsorbate, less those of the relaxed clean slab and the free adsorbate, so that a negative one means binding. It has no zero-point, thermal or spin–orbit term.", "method": "Plane-wave PAW DFT, with a dipole correction and Gaussian smearing of 0.2 eV, extrapolated to none. r²SCAN+rVV10 relaxed the slabs at a cutoff of 570 eV with a shifted 2×2 mesh, and their energies are single points with a Γ-centred 3×3 mesh. rev-vdW-DF2, vdW-DF2 and optB88-vdW each relaxed the lowest structure and its references again, with no search of its own (so a looser form may be lower in it) and with the slab scaled to its own lattice, at 510 eV (570 for vdW-DF2 and optB88-vdW). The free adsorbate is in a box, at Γ with 0.01 eV of smearing, relaxed from a conformer that the learned potential OrbMol chose. The DFT code's cutoffs are the middle of a smooth edge, and its single points have its search for lower electronic states. The slab's runs have no spin, and that with the adsorbate was tested for a magnetic state.", "slab": "The slab was cut from the bulk crystal, with 4 atomic layers. The lowest 2 are held at the bulk's places. Its cell has 32 Ti and 64 Si, and one adsorbate on one side, which is 0.64 per nm².", "search": "The learned potential PET-MAD with D3 and another learned potential proposed poses from 240 starts and 48 further moves. DFT took a few steps in 13 trials, and went on to relax 4. The search was for the whole molecule, and didn't look for its reactions, whose products may lie much lower. Starts were put in contact, so a barrier may lie between the gas and a structure here.", "known_errors": "This sort of face wasn't checked against measurements. On others r²SCAN+rVV10 mostly bound small adsorbates too strongly, with mean errors of 23% for atoms, radicals and CO on bare metals, 31% for other molecules there and 41% on bare conducting compounds. Against the RPA on its own structures, on Cu, Ru, Mo and TiN, r²SCAN+rVV10 bound molecules more strongly by 0.42 eV on average (44%, in 38 cases), and atoms and radicals by 0.45 eV (12%, in 17). rev-vdW-DF2 did so by 21% and 13%. In 70 random cases, two searches that were at least as thorough as this one differed by over 0.05 eV in five (by up to 1.2 eV, or about 50%), and in a sixth only one of them found a minimum with the molecule whole. So a lower structure is missed in a few per cent or more. In 25 cases, 1.3 to 2 times the area moved the energy by 0.02 eV on average (1%), and 0.19 at most. On ten metallic faces two more held layers moved CO's and O's energies by 0.06 eV on average (2%), and by 0.13 at most.", "notes": ["This four-layer slab takes a slight (2×1) distortion, which is calculated and not a measured one.", "The energies here count from a higher, metastable form."], "doubts": ["Some of these results are doubtful; see the notes after them."], "adsorption_energy_eV": {"r²SCAN+rVV10": -4.3, "rev-vdW-DF2": null, "vdW-DF2": null, "optB88-vdW": null}, "why_null": {"rev-vdW-DF2": "It didn't keep this form in that functional. It is split into C3CoNO3 (bonded to the surface's Si and Ti) and O (bonded to the surface's Si and Ti). Within the adsorbate 1 N–O bond opened.", "vdW-DF2": "The slab doesn't keep its form in that functional, where atoms of the clean one moved by up to 1.0 Å.", "optB88-vdW": "It didn't keep this form in that functional. It is split into C3CoNO3 (bonded to the surface's Si and Ti) and O (bonded to the surface's Si and Ti). Within the adsorbate 1 N–O bond opened. Within the slab 3 Si–Si and 1 Si–Ti bonds opened and 1 Si–Si bond formed."}, "lower_product_from_another_start": {"about": "So in r²SCAN+rVV10 the whole adsorbate is at best metastable. The barrier to this wasn't calculated and may be high, and other products may lie lower.", "binding": "It is split into C3CoO3 (bonded to the surface's Si and Ti), N (bonded to the surface's Si and Ti) and O (bonded to the surface's Si and Ti). Within the adsorbate 1 Co–N and 1 N–O bonds opened. Within the slab 1 Si–Si bond formed.", "energy_from_the_same_zero_eV": {"r²SCAN+rVV10": -8.02, "rev-vdW-DF2": -7.49, "vdW-DF2": null, "optB88-vdW": -7.78}, "why_null": {"vdW-DF2": "The slab doesn't keep its form in that functional, where atoms of the clean one moved by up to 1.0 Å."}}, "in_r²SCAN+rVV10": {"geometry": {"about": "A bond here is a distance within 0.4 Å of the sum of two covalent radii, or 0.3 Å with H.", "binding": "Its N is bonded to 1 Si and 1 Ti of the surface; 1 of its O is bonded to 1 Si and 1 Ti of the surface; 2 of its O are each bonded to 1 Ti of the surface; 1 of its C is bonded to 1 Si and 1 Ti of the surface; its Co is bonded to 1 Si of the surface; 1 of its C is bonded to 1 Ti of the surface.", "bonds_to_the_surface": {"adsorbate N (which had bonds to 1 Co and 1 O) to surface Ti": {"ang": [2.04], "bond_index_ICOBI": [0.56]}, "adsorbate O (which had bonds to 1 N) to surface Ti": {"ang": [2.07], "bond_index_ICOBI": [0.39]}, "adsorbate O (which had bonds to 1 C) to surface Ti": {"ang": [2.08, 2.45], "bond_index_ICOBI": [0.43, 0.16]}, "adsorbate C (which had bonds to 1 Co and 1 O) to surface Ti": {"ang": [2.28, 2.38], "bond_index_ICOBI": [0.29, 0.25]}, "adsorbate Co (which had bonds to 3 C and 1 N) to surface Si": {"ang": [2.3], "bond_index_ICOBI": [0.31]}, "adsorbate N (which had bonds to 1 Co and 1 O) to surface Si": {"ang": [1.76], "bond_index_ICOBI": [0.78]}, "adsorbate O (which had bonds to 1 N) to surface Si": {"ang": [1.85], "bond_index_ICOBI": [0.53]}, "adsorbate C (which had bonds to 1 Co and 1 O) to surface Si": {"ang": [1.96], "bond_index_ICOBI": [0.67]}}, "height_of_its_lowest_N_over_the_outermost_Si_and_Ti_ang": 1.19, "its_most_changed_bonds_free_and_adsorbed_ang": {"Co–N": [[1.637, 2.043]], "N–O": [[1.151, 1.495]], "C–O": [[1.141, 1.239], [1.141, 1.178], [1.141, 1.143]]}, "largest_move_in_the_slab_but_for_H_ang": {"Si": 0.38}, "shortest_distance_to_its_periodic_images_ang": 7.95}, "parts_of_the_energy_eV": {"straining_the_slab": 0.68, "straining_the_adsorbate": 5.11, "joining_the_two_in_those_shapes": -10.09}, "rVV10's_term_within_the_whole_eV": -0.6, "bader_charges_e": {"net_on_the_adsorbate's_atoms": -3.38, "at_its_closest_bonds_before_and_after": {"adsorbate Co (which had bonds to 3 C and 1 N)": [0.78, 0.55], "adsorbate N (which had bonds to 1 Co and 1 O)": [0.13, -1.13], "adsorbate O (which had bonds to 1 N)": [-0.41, -0.98], "adsorbate C (which had bonds to 1 Co and 1 O)": [1.01, 0.09]}}, "dipole_of_the_free_adsorbate_debye": 0.54, "work_function_clean_and_covered_eV": [3.84, 4.4], "d_band_centre_of_the_clean_site_from_the_fermi_level_eV": {"Ti": 0.96}, "other_relaxed_structures": [{"binding": "Its N is bonded to 1 Si and 1 Ti of the surface; 1 of its O is bonded to 1 Si and 1 Ti of the surface; 2 of its O are each bonded to 1 Ti of the surface; 1 of its C is bonded to 1 Ti of the surface; its Co is bonded to 1 Si of the surface.", "closest_bonds": ["adsorbate N (which had bonds to 1 Co and 1 O) to surface Ti, 2.01 Å", "adsorbate O (which had bonds to 1 N) to surface Ti, 2.07 Å"], "energy_from_the_same_zero_eV": -3.83}], "structure": {"about": "In Å, from the slab's nearest atom, with z along the outward normal.", "cell_ang": [[12.547, 0.0, 0.0], [-1.763, 12.492, 0.0], [0.0, 0.0, 27.0]], "adsorbate": ["Co 1.59 1.74 2.08", "C 2.35 1.29 3.61", "O 2.86 1.03 4.60", "C 2.82 3.04 1.71", "O 3.65 3.86 2.15", "C 0.01 2.38 2.38", "O -1.01 2.96 2.46", "N 1.30 -0.08 1.19", "O 1.79 -1.46 1.45"], "nearest_atoms_of_the_slab": ["Si 0.00 0.00 0.00", "Si 1.30 -2.60 0.07", "Si 2.40 2.21 -0.02", "Ti 2.98 -0.45 0.08", "Ti 4.00 4.19 0.13", "Ti -0.52 2.67 0.08", "Si 3.85 -3.08 -0.04", "Si 1.08 4.85 -0.07", "Si 4.90 1.45 0.02", "Si -3.22 3.36 -0.08", "Si -1.49 5.40 0.06", "Ti 0.78 -1.29 -2.11", "Si 3.07 6.71 -0.03", "Si 2.55 0.79 -2.15", "Ti -1.54 -2.15 -0.07", "Si -0.01 1.32 -2.10", "Si 6.72 3.52 -0.08", "Si -2.41 0.31 0.02"]}}, "orbital_levels_from_the_vacuum_eV": {"about": "An empty level within 1.2 eV of the vacuum is left out.", "r²SCAN+rVV10": {"free_adsorbate": {"highest_filled": -6.6, "lowest_empty": -3.25}}}, "notes_on_the_results": {"doubts": ["It counts as whole, but has 1 Co–N bond stretched by over 18%, and so has gone part of the way to a reaction."]}, "runs_below": "They are those on the slab with its adsorbate, and any that ran out of memory. The references' had like inputs, and are left out with their warnings. The first steps were stopped after six on purpose, which the DFT code can call a failure.", "run_times": ["relaxations with a learned potential, and not DFT (105 atoms): 59 s on one shared H100.", "search for poses with the learned potential PET-MAD-S 1.6.0 and D3 (105 atoms): 1,047 s on 16 vCPUs (Intel Xeon).", "r²SCAN+rVV10 first steps from several poses in the DFT code, 4 runs (105 atoms): 599 to 2,610 s each on 8 vCPUs (Intel Xeon).", "r²SCAN+rVV10 relaxation, 4 runs (105 atoms): 220 to 1,163 s each on 8 vCPUs (AMD EPYC, Intel Xeon).", "r²SCAN+rVV10 single point (105 atoms): 1,902 s on 32 vCPUs (AMD EPYC).", "r²SCAN+rVV10 single point, 2 runs (105 atoms): 235 to 435 s each on 16 vCPUs (AMD EPYC, Intel Xeon).", "rev-vdW-DF2 relaxation, 2 runs (105 atoms): 336 to 647 s each on 8 vCPUs (AMD EPYC).", "rev-vdW-DF2 single point, 2 runs (105 atoms): 104 to 157 s each on 16 vCPUs (AMD EPYC, Intel Xeon).", "vdW-DF2 relaxation, 2 runs (105 atoms): 1,456 to 1,674 s each on 8 vCPUs (AMD EPYC, Intel Xeon).", "vdW-DF2 single point, 2 runs (105 atoms): 69 to 253 s each on 16 vCPUs (AMD EPYC, Intel Xeon).", "optB88-vdW relaxation, 2 runs (105 atoms): 411 to 1,669 s each on 8 vCPUs (AMD EPYC).", "optB88-vdW single point, 2 runs (105 atoms): 117 to 393 s each on 16 vCPUs (Intel Xeon)."]}